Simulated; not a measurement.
{"series": "the step the O vacancy + H₂ → 2 H on its cations, at the O vacancy of amorphous InGa₃Zn₂O₈ in a stack of amorphous HfO₂ on amorphous InGa₃Zn₂O₈, by its depth at interface 1, amorphous InGa₃Zn₂O₈ under amorphous HfO₂", "what_changes": "its depth, and with it the local bonds and strain, which differ from site to site", "about": "These values are gathered from the members' own records, and the series may have further members that aren't given here. A pair of members is compared in the methods that have both. The methods disagree on it if two put it in opposite orders, each by more than any stated margin, and it's otherwise too close to tell if one is within that margin. Signs are counted likewise. A percentage is null where the mean size is within the margin. Agreement between methods doesn't show that they're right.", "quantities": [{"quantity": "the barrier from the start, in eV", "methods_and_checks": ["Plane-wave PAW DFT, with waves that fade out about a cutoff of 510 eV and end at 561, the one k-point (¼, ¼, ¼) and 0.01 eV of Gaussian smearing. A learned potential proposed each route, and r²SCAN and HSE06 each relaxed its ends and its elastic band, unless a member's note says otherwise. The other hybrids are single points on HSE06's path, and the other functionals on r²SCAN's. Each member has its own lowest route, so the partner atoms can differ, as well as what the series changes. A route has a start and an end. Each is this route's own local minimum, with the reactants or the products side by side, and their lowest form can lie well under it. A site alone was relaxed once from the clean stack's structure, with no search for lower forms. Against 10 measured activation energies of H₂'s reaction with dangling bonds and of the H's loss, with zero-point terms, HSE06 was 0.35 eV off on average (16% of their size). That missed our marks, but beat predicting no change between like cases. The others' mean misses were: HISS 0.36 eV (17%), r²SCAN 0.39 eV (18%). At the Si and Ge of a channel, its barriers counted from H₂ in the gas were on average 0.33 eV too low (21%), and its energies to free an H atom 0.48 eV too high (18%). Some of the measured barriers count from H₂ dissolved in the oxide, which could move that first error by 0.1 eV (6%) either way. Those are all in Si, SiGe, SiC or SiO₂, and no other material's, passivant's or step's energy was checked."], "members": [{"member": "at a depth of 0.7 Å (O257, which was bonded to one Ga, one Hf and one Zn)", "note": "In HSE06 and r²SCAN the program warned that an end may lie above its minimum, which would make the barrier from it too low. In HSE06 an atom over 5 Å away moves by over 0.4 Å between the ends, so the energies may include a change in the stack itself. In r²SCAN the path passes a well of at least 0.74 eV, which may come from a detour of the band, and only one of its tops was climbed. In r²SCAN another route's end, with the products placed otherwise, lies 0.50 eV under this one's, so the barrier from there is that much higher.", "HSE06": 1.44, "HISS": 1.56, "r²SCAN": 1.41, "r²SCAN+rVV10": 1.42, "RPBE": 1.38}, {"member": "at a depth of 1.4 Å (O213, which was bonded to two Ga and one Hf)", "note": "The two paths differ in whether Zn57–O193 changes, so some of the functionals' spread may come from that.", "HSE06": 0.8, "HISS": 0.77, "r²SCAN": 0.79, "r²SCAN+rVV10": 0.8, "RPBE": 1.0}, {"member": "at a depth of 2.5 Å (O227, which was bonded to two Ga and one In)", "note": "The two paths differ in whether Ga20–H262 changes, so some of the functionals' spread may come from that.", "HSE06": 1.41, "HISS": 1.4, "r²SCAN": 1.44, "r²SCAN+rVV10": 1.45, "RPBE": 1.54}, {"member": "at a depth of 6.3 Å (O65, which was bonded to two Ga and one In)", "note": "In HSE06 and r²SCAN the program warned that an end may lie above its minimum, which would make the barrier from it too low. In HSE06 the path dips at least 0.08 eV under its start on that side of the top, so the barrier from that dip is higher. The two paths differ in whether Ga19–O121 and Zn52–O124 change, so some of the functionals' spread may come from that.", "HSE06": 0.71, "HISS": 0.89, "r²SCAN": 0.59, "r²SCAN+rVV10": 0.59, "RPBE": 0.54}], "agreement": {"margin": 0.05, "all methods": {"on_each_member's_sign": {"agree": 4, "disagree": 0}, "on_each_pair's_order": {"agree": 4, "disagree": 2}}, "HISS against HSE06": {"on_each_member's_sign": {"agree": 4, "disagree": 0}, "on_each_pair's_order": {"agree": 4, "disagree": 1, "too_close_to_tell": 1}, "mean_difference": 0.065, "mean_absolute_difference_as_percent_of_the_mean_size": 7.8, "mean_absolute_difference_in_changes_between_members_as_percent_of_their_mean_size": 27.1}, "r²SCAN against HSE06": {"on_each_member's_sign": {"agree": 4, "disagree": 0}, "on_each_pair's_order": {"agree": 5, "disagree": 0, "too_close_to_tell": 1}, "mean_difference": -0.0325, "mean_absolute_difference_as_percent_of_the_mean_size": 4.4, "mean_absolute_difference_in_changes_between_members_as_percent_of_their_mean_size": 16.8}, "r²SCAN+rVV10 against HSE06": {"on_each_member's_sign": {"agree": 4, "disagree": 0}, "on_each_pair's_order": {"agree": 5, "disagree": 0, "too_close_to_tell": 1}, "mean_difference": -0.025, "mean_absolute_difference_as_percent_of_the_mean_size": 4.1, "mean_absolute_difference_in_changes_between_members_as_percent_of_their_mean_size": 17.9}, "RPBE against HSE06": {"on_each_member's_sign": {"agree": 4, "disagree": 0}, "on_each_pair's_order": {"agree": 5, "disagree": 0, "too_close_to_tell": 1}, "mean_difference": 0.025, "mean_absolute_difference_as_percent_of_the_mean_size": 12.8, "mean_absolute_difference_in_changes_between_members_as_percent_of_their_mean_size": 46.4}}}, {"quantity": "the reverse barrier, in eV", "methods_and_checks": ["Plane-wave PAW DFT, with waves that fade out about a cutoff of 510 eV and end at 561, the one k-point (¼, ¼, ¼) and 0.01 eV of Gaussian smearing. A learned potential proposed each route, and r²SCAN and HSE06 each relaxed its ends and its elastic band, unless a member's note says otherwise. The other hybrids are single points on HSE06's path, and the other functionals on r²SCAN's. Each member has its own lowest route, so the partner atoms can differ, as well as what the series changes. A route has a start and an end. Each is this route's own local minimum, with the reactants or the products side by side, and their lowest form can lie well under it. A site alone was relaxed once from the clean stack's structure, with no search for lower forms. Against 10 measured activation energies of H₂'s reaction with dangling bonds and of the H's loss, with zero-point terms, HSE06 was 0.35 eV off on average (16% of their size). That missed our marks, but beat predicting no change between like cases. The others' mean misses were: HISS 0.36 eV (17%), r²SCAN 0.39 eV (18%). At the Si and Ge of a channel, its barriers counted from H₂ in the gas were on average 0.33 eV too low (21%), and its energies to free an H atom 0.48 eV too high (18%). Some of the measured barriers count from H₂ dissolved in the oxide, which could move that first error by 0.1 eV (6%) either way. Those are all in Si, SiGe, SiC or SiO₂, and no other material's, passivant's or step's energy was checked."], "members": [{"member": "at a depth of 0.7 Å (O257, which was bonded to one Ga, one Hf and one Zn)", "note": "In HSE06 and r²SCAN the program warned that an end may lie above its minimum, which would make the barrier from it too low. In HSE06 an atom over 5 Å away moves by over 0.4 Å between the ends, so the energies may include a change in the stack itself. In r²SCAN the path passes a well of at least 0.74 eV, which may come from a detour of the band, and only one of its tops was climbed. In r²SCAN another route's end, with the products placed otherwise, lies 0.50 eV under this one's, so the barrier from there is that much higher.", "HSE06": 0.45, "HISS": 0.54, "r²SCAN": 0.41, "r²SCAN+rVV10": 0.4, "RPBE": 0.32}, {"member": "at a depth of 1.4 Å (O213, which was bonded to two Ga and one Hf)", "note": "The two paths differ in whether Zn57–O193 changes, so some of the functionals' spread may come from that.", "HSE06": 0.65, "HISS": 0.92, "r²SCAN": 0.54, "r²SCAN+rVV10": 0.53, "RPBE": 0.29}, {"member": "at a depth of 2.5 Å (O227, which was bonded to two Ga and one In)", "note": "The two paths differ in whether Ga20–H262 changes, so some of the functionals' spread may come from that.", "HSE06": 1.4, "HISS": 1.54, "r²SCAN": 1.4, "r²SCAN+rVV10": 1.38, "RPBE": 1.2}, {"member": "at a depth of 6.3 Å (O65, which was bonded to two Ga and one In)", "note": "In HSE06 and r²SCAN the program warned that an end may lie above its minimum, which would make the barrier from it too low. In HSE06 the path dips at least 0.08 eV under its start on that side of the top, so the barrier from that dip is higher. The two paths differ in whether Ga19–O121 and Zn52–O124 change, so some of the functionals' spread may come from that.", "HSE06": 1.29, "HISS": 1.65, "r²SCAN": 1.14, "r²SCAN+rVV10": 1.12, "RPBE": 0.65}], "agreement": {"margin": 0.05, "all methods": {"on_each_member's_sign": {"agree": 4, "disagree": 0}, "on_each_pair's_order": {"agree": 4, "disagree": 1, "too_close_to_tell": 1}}, "HISS against HSE06": {"on_each_member's_sign": {"agree": 4, "disagree": 0}, "on_each_pair's_order": {"agree": 5, "disagree": 1}, "mean_difference": 0.215, "mean_absolute_difference_as_percent_of_the_mean_size": 22.7, "mean_absolute_difference_in_changes_between_members_as_percent_of_their_mean_size": 26.9}, "r²SCAN against HSE06": {"on_each_member's_sign": {"agree": 4, "disagree": 0}, "on_each_pair's_order": {"agree": 6, "disagree": 0}, "mean_difference": -0.075, "mean_absolute_difference_as_percent_of_the_mean_size": 7.9, "mean_absolute_difference_in_changes_between_members_as_percent_of_their_mean_size": 14.9}, "r²SCAN+rVV10 against HSE06": {"on_each_member's_sign": {"agree": 4, "disagree": 0}, "on_each_pair's_order": {"agree": 6, "disagree": 0}, "mean_difference": -0.09, "mean_absolute_difference_as_percent_of_the_mean_size": 9.5, "mean_absolute_difference_in_changes_between_members_as_percent_of_their_mean_size": 14.9}, "RPBE against HSE06": {"on_each_member's_sign": {"agree": 4, "disagree": 0}, "on_each_pair's_order": {"agree": 5, "disagree": 0, "too_close_to_tell": 1}, "mean_difference": -0.333, "mean_absolute_difference_as_percent_of_the_mean_size": 35.1, "mean_absolute_difference_in_changes_between_members_as_percent_of_their_mean_size": 48.4}}}, {"quantity": "the reaction energy, in eV", "methods_and_checks": ["Plane-wave PAW DFT, with waves that fade out about a cutoff of 510 eV and end at 561, the one k-point (¼, ¼, ¼) and 0.01 eV of Gaussian smearing. A learned potential proposed each route, and r²SCAN and HSE06 each relaxed its ends and its elastic band, unless a member's note says otherwise. The other hybrids are single points on HSE06's path, and the other functionals on r²SCAN's. Each member has its own lowest route, so the partner atoms can differ, as well as what the series changes. A route has a start and an end. Each is this route's own local minimum, with the reactants or the products side by side, and their lowest form can lie well under it. A site alone was relaxed once from the clean stack's structure, with no search for lower forms. Against 10 measured activation energies of H₂'s reaction with dangling bonds and of the H's loss, with zero-point terms, HSE06 was 0.35 eV off on average (16% of their size). That missed our marks, but beat predicting no change between like cases. The others' mean misses were: HISS 0.36 eV (17%), r²SCAN 0.39 eV (18%). At the Si and Ge of a channel, its barriers counted from H₂ in the gas were on average 0.33 eV too low (21%), and its energies to free an H atom 0.48 eV too high (18%). Some of the measured barriers count from H₂ dissolved in the oxide, which could move that first error by 0.1 eV (6%) either way. Those are all in Si, SiGe, SiC or SiO₂, and no other material's, passivant's or step's energy was checked."], "members": [{"member": "at a depth of 0.7 Å (O257, which was bonded to one Ga, one Hf and one Zn)", "note": "In HSE06 and r²SCAN the program warned that an end may lie above its minimum, which would make the barrier from it too low. In HSE06 an atom over 5 Å away moves by over 0.4 Å between the ends, so the energies may include a change in the stack itself. In r²SCAN the path passes a well of at least 0.74 eV, which may come from a detour of the band, and only one of its tops was climbed. In r²SCAN another route's end, with the products placed otherwise, lies 0.50 eV under this one's, so the barrier from there is that much higher.", "HSE06": 0.99, "HISS": 1.02, "r²SCAN": 1.0, "r²SCAN+rVV10": 1.01, "RPBE": 1.06}, {"member": "at a depth of 1.4 Å (O213, which was bonded to two Ga and one Hf)", "note": "The two paths differ in whether Zn57–O193 changes, so some of the functionals' spread may come from that.", "HSE06": 0.15, "HISS": -0.15, "r²SCAN": 0.25, "r²SCAN+rVV10": 0.27, "RPBE": 0.72}, {"member": "at a depth of 2.5 Å (O227, which was bonded to two Ga and one In)", "note": "The two paths differ in whether Ga20–H262 changes, so some of the functionals' spread may come from that.", "HSE06": 0.01, "HISS": -0.15, "r²SCAN": 0.05, "r²SCAN+rVV10": 0.07, "RPBE": 0.34}, {"member": "at a depth of 6.3 Å (O65, which was bonded to two Ga and one In)", "note": "In HSE06 and r²SCAN the program warned that an end may lie above its minimum, which would make the barrier from it too low. In HSE06 the path dips at least 0.08 eV under its start on that side of the top, so the barrier from that dip is higher. The two paths differ in whether Ga19–O121 and Zn52–O124 change, so some of the functionals' spread may come from that.", "HSE06": -0.57, "HISS": -0.76, "r²SCAN": -0.55, "r²SCAN+rVV10": -0.53, "RPBE": -0.11}], "agreement": {"margin": 0.05, "all methods": {"on_each_member's_sign": {"agree": 2, "disagree": 2}, "on_each_pair's_order": {"agree": 5, "disagree": 0, "too_close_to_tell": 1}}, "HISS against HSE06": {"on_each_member's_sign": {"agree": 2, "disagree": 1, "too_close_to_tell": 1}, "on_each_pair's_order": {"agree": 5, "disagree": 0, "too_close_to_tell": 1}, "mean_difference": -0.155, "mean_absolute_difference_as_percent_of_the_mean_size": 39.5, "mean_absolute_difference_in_changes_between_members_as_percent_of_their_mean_size": 21.2}, "r²SCAN against HSE06": {"on_each_member's_sign": {"agree": 3, "disagree": 0, "too_close_to_tell": 1}, "on_each_pair's_order": {"agree": 6, "disagree": 0}, "mean_difference": 0.0425, "mean_absolute_difference_as_percent_of_the_mean_size": 9.9, "mean_absolute_difference_in_changes_between_members_as_percent_of_their_mean_size": 6.0}, "r²SCAN+rVV10 against HSE06": {"on_each_member's_sign": {"agree": 3, "disagree": 0, "too_close_to_tell": 1}, "on_each_pair's_order": {"agree": 6, "disagree": 0}, "mean_difference": 0.06, "mean_absolute_difference_as_percent_of_the_mean_size": 14.0, "mean_absolute_difference_in_changes_between_members_as_percent_of_their_mean_size": 6.6}, "RPBE against HSE06": {"on_each_member's_sign": {"agree": 3, "disagree": 0, "too_close_to_tell": 1}, "on_each_pair's_order": {"agree": 6, "disagree": 0}, "mean_difference": 0.357, "mean_absolute_difference_as_percent_of_the_mean_size": 83.1, "mean_absolute_difference_in_changes_between_members_as_percent_of_their_mean_size": 33.8}}}, {"quantity": "the top's height over the separated reactants, with the site neutral, any molecule in the gas and any carrier at the band edge of amorphous InGa₃Zn₂O₈, in eV", "methods_and_checks": ["Plane-wave PAW DFT, with waves that fade out about a cutoff of 510 eV and end at 561, the one k-point (¼, ¼, ¼) and 0.01 eV of Gaussian smearing. A learned potential proposed each route, and r²SCAN and HSE06 each relaxed its ends and its elastic band, unless a member's note says otherwise. The other hybrids are single points on HSE06's path, and the other functionals on r²SCAN's. Each member has its own lowest route, so the partner atoms can differ, as well as what the series changes. A route has a start and an end. Each is this route's own local minimum, with the reactants or the products side by side, and their lowest form can lie well under it. A site alone was relaxed once from the clean stack's structure, with no search for lower forms. Against 10 measured activation energies of H₂'s reaction with dangling bonds and of the H's loss, with zero-point terms, HSE06 was 0.35 eV off on average (16% of their size). That missed our marks, but beat predicting no change between like cases. The others' mean misses were: HISS 0.36 eV (17%), r²SCAN 0.39 eV (18%). At the Si and Ge of a channel, its barriers counted from H₂ in the gas were on average 0.33 eV too low (21%), and its energies to free an H atom 0.48 eV too high (18%). Some of the measured barriers count from H₂ dissolved in the oxide, which could move that first error by 0.1 eV (6%) either way. Those are all in Si, SiGe, SiC or SiO₂, and no other material's, passivant's or step's energy was checked."], "members": [{"member": "at a depth of 0.7 Å (O257, which was bonded to one Ga, one Hf and one Zn)", "note": "In HSE06 and r²SCAN the program warned that an end may lie above its minimum, which would make the barrier from it too low. In HSE06 an atom over 5 Å away moves by over 0.4 Å between the ends, so the energies may include a change in the stack itself. In r²SCAN the path passes a well of at least 0.74 eV, which may come from a detour of the band, and only one of its tops was climbed. In r²SCAN another route's end, with the products placed otherwise, lies 0.50 eV under this one's, so the barrier from there is that much higher.", "HSE06": 1.81, "HISS": 1.86, "r²SCAN": 1.7, "r²SCAN+rVV10": 1.59, "RPBE": 2.13}, {"member": "at a depth of 2.5 Å (O227, which was bonded to two Ga and one In)", "note": "The two paths differ in whether Ga20–H262 changes, so some of the functionals' spread may come from that.", "HSE06": 1.89, "HISS": 1.8, "r²SCAN": 1.85, "r²SCAN+rVV10": 1.73, "RPBE": 2.43}], "agreement": {"margin": 0.05, "all methods": {"on_each_member's_sign": {"agree": 2, "disagree": 0}, "on_each_pair's_order": {"agree": 0, "disagree": 1}}, "HISS against HSE06": {"on_each_member's_sign": {"agree": 2, "disagree": 0}, "on_each_pair's_order": {"agree": 0, "disagree": 1}, "mean_difference": -0.02, "mean_absolute_difference_as_percent_of_the_mean_size": 3.8, "mean_absolute_difference_in_changes_between_members_as_percent_of_their_mean_size": 175.0}, "r²SCAN against HSE06": {"on_each_member's_sign": {"agree": 2, "disagree": 0}, "on_each_pair's_order": {"agree": 1, "disagree": 0}, "mean_difference": -0.075, "mean_absolute_difference_as_percent_of_the_mean_size": 4.1, "mean_absolute_difference_in_changes_between_members_as_percent_of_their_mean_size": 87.5}, "r²SCAN+rVV10 against HSE06": {"on_each_member's_sign": {"agree": 2, "disagree": 0}, "on_each_pair's_order": {"agree": 1, "disagree": 0}, "mean_difference": -0.19, "mean_absolute_difference_as_percent_of_the_mean_size": 10.3, "mean_absolute_difference_in_changes_between_members_as_percent_of_their_mean_size": 75.0}, "RPBE against HSE06": {"on_each_member's_sign": {"agree": 2, "disagree": 0}, "on_each_pair's_order": {"agree": 1, "disagree": 0}, "mean_difference": 0.43, "mean_absolute_difference_as_percent_of_the_mean_size": 23.2, "mean_absolute_difference_in_changes_between_members_as_percent_of_their_mean_size": 275.0}}}]}